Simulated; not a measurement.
{"formula": "Y2Hf2O7", "space_group": "Fd-3m", "property": "lattice thermal conductivity", "of": {"temperature_K": 600}, "method": {"name": "the phonons' Boltzmann equation with three-phonon, four-phonon and isotope scattering, and wave-like tunnelling between branches, on forces from r²SCAN", "program": "The DFT code, phono3py 4.13 and FourPhonon 1.3, with our own scripts for the force constants", "known_error": "In our tests near 300 K, some in PBEsol, crystals that were too anharmonic for this method or had imaginary modes came out at 0.3 to 4 times the measured value."}, "notes": ["The crystal is taken as perfectly ordered, and any mixing of its elements on one kind of site, as in a solid solution, would usually lower the conductivity, and greatly if their masses differ widely.", "Wavevectors q are in the reciprocal axes of the conventional cell.", "The values leave out spin–orbit coupling.", "The remaining notes are on the crystal's structure and ground state.", "The gap in r²SCAN is typically 20 to 30% too narrow, by our tests."], "caution": "Some of these results are doubtful; see the notes after them.", "values": {"conductivity_W_per_m_K": null}, "structure": {"origin_choice": 2, "cell": {"a": 10.457}, "sites": [["Y", "16c", 0, 0, 0], ["Hf", "16d", 0.5, 0.5, 0.5], ["O", "8a", 0.125, 0.125, 0.125], ["O", "48f", 0.4117, 0.125, 0.125]], "relaxed_in": "r²SCAN", "starting_structure": "a calculated one from the Materials Project"}, "ground_state": {"method": "r²SCAN", "program": "dft", "energy_above_hull_meV_per_atom": 34, "magnetic_order": "none"}, "notes_on_the_results": {"notes": ["The conductivity isn't settled, since at 600 K the calculated widths of its phonons are on average 33.3% of their frequencies, counting none as over 100%, and we trust this perturbation theory only up to 8%. The fitted force constants give no imaginary phonon.", "The solution itself came to 1.11 W/(m K), as a mean over directions. That and the figures below may be far off, and count as no values. In our tests, crystals that were too anharmonic mostly came out at 0.4 to 0.9 times their measured conductivities, but CuI at 4 times. The force constants were fitted to the forces in 32 randomly displaced supercells, with Born charges found by perturbation theory with r²SCAN.", "The heat capacity is 2.98 MJ/(m³ K). In displacements as large as classical thermal motion's, the cubic forces are 19% of the harmonic ones. The strongest bonds set that figure, which says little of a loosely held atom. Over all the modes, most of which carry little heat, the phonons' widths are on average 33.3% of their frequencies. Four-phonon collisions make 31% of the scattering of those that carry the heat.", "Half of the heat is carried by phonons below 59 cm⁻¹, and nine tenths below 384, in a spectrum that reaches 803 and whose widest gap runs from 462 to 504. Half is carried by free paths of over 2.7 nm, in modes that hold 0.22% of the heat capacity. Half is carried by phonons that are faster than 3.2 km/s, and half by those that live longer than 1.2 ps. These medians follow whichever modes still carry the heat, so more scattering can raise them.", "By frequency, in steps of 100 cm⁻¹ from zero, the shares of the heat are 63, 12, 8, 8, 3 and 2%, with 5% above 600. By branch, counted from the lowest at each wavevector, the first 6 carry 20, 21, 1, 2, 1 and 16%, and the other 60 together 40%.", "These are the 8 modes with the largest shares of the heat on this mesh of 343 wavevectors, each with its number of equivalent wavevectors, its frequency, speed and lifetime, and their joint share: branch 2 at q = (1/7, 1/7, 1/7), ×8, 29 cm⁻¹, 3.4 km/s, 5.5 ps, 14.4%; branch 1 at q = (1/7, 1/7, 1/7), ×8, 29 cm⁻¹, 3.4 km/s, 5.5 ps, 14.4%; branch 6 at q = (2/7, 0, 0), ×6, 59 cm⁻¹, 6.1 km/s, 2.2 ps, 13.3%; branch 2 at q = (2/7, 0, 0), ×6, 31 cm⁻¹, 3.2 km/s, 2.0 ps, 3.3%; branch 1 at q = (2/7, 0, 0), ×6, 31 cm⁻¹, 3.2 km/s, 2.0 ps, 3.3%; branch 2 at q = (2/7, 2/7, 0), ×12, 44 cm⁻¹, 2.6 km/s, 1.4 ps, 2.5%; branch 6 at q = (2/7, 2/7, 0), ×12, 79 cm⁻¹, 5.3 km/s, 0.29 ps, 2.1%; branch 1 at q = (2/7, 2/7, 0), ×12, 44 cm⁻¹, 3.1 km/s, 0.61 ps, 1.6%. The modes nearest Γ also stand for the longer waves that the mesh misses, so their shares, and those of the lowest frequencies, depend on the mesh. The four-phonon rates are sampled at random, so the lifetime and share of a mode that is scattered mostly that way can be far off.", "It would be 17% higher without four-phonon scattering, the same with one isotope of each element, and the same by relaxation times. Tunnelling between modes gives 76% of it, or 0.84 W/(m K), which is left out of the shares of the heat above. Our own correction for the longest sound waves, which phono3py's mesh samples poorly, gives 5% of the conductivity. In grains of 100 nm, whose walls scatter every phonon, it is 1.08 W/(m K), or 97% as much. Of the heat in those grains, tunnelling aside, half is carried below 59 cm⁻¹ and nine tenths below 399, and the lowest three branches carry 38%. Tunnelling isn't calculated again for the mean values without four-phonon scattering, with one isotope of each element and in grains, but is held at 0.84 W/(m K).", "By the fitted force constants, the lowest optical mode at Γ is 48 cm⁻¹, with 98% of its kinetic energy on Y; and the lowest mode of the waves that double the cell, at L, is 50 cm⁻¹, moving the atoms mostly across the wavevector, with 99% of its kinetic energy on Y.", "At 600 K its phonons are strongly damped. Heat then also shifts their frequencies, which is left out, and can change the value by a third or more.", "A separate calculation of its harmonic spectrum, by frozen waves, found no imaginary mode at its own wavevectors."]}, "run_times": {"this_property": ["Drawing of randomly displaced supercells: 1 s on 4 vCPUs (AMD EPYC).", "r²SCAN single point, 24 runs: from 11 s (110 atoms, 2 k-points) to 39 s (110 atoms, 2×2×2 k-mesh) on 16 vCPUs (AMD EPYC), summing to 7.6 min.", "r²SCAN single point, 12 runs: from 19 s (66 atoms, 4 k-points) to 34 s (88 atoms, 2 k-points) on 4 vCPUs (AMD EPYC), summing to 5.9 min.", "r²SCAN DFPT permittivity and Born charges with their ground state (22 atoms, 3×3×3 k-mesh, further k-points of its own for the field's response): 20 s on 16 vCPUs (AMD EPYC).", "phono3py and FourPhonon, phonon Boltzmann transport with three-phonon scattering and randomly sampled four-phonon processes, after a fit of force constants to given forces (22 atoms, 343 three-phonon q-points): 62 s on 16 vCPUs (Intel Xeon).", "Together these used 2.8 vCPU-hours."]}}